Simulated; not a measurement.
{"formula": "KBiGeS4", "space_group": "P2_1/c", "property": "band gap", "method": {"name": "HSE06, without phonons or spin–orbit coupling, but for the values that name the coupling", "program": "dft", "known_error": "In our tests on 56 compounds of Tl, Pb or Bi, HSE06 without spin–orbit coupling missed the measured gap by 0.5 eV on average, and was usually too wide."}, "notes": ["HSE06's band edges were sought on its k-mesh, at points where the ground state's bands lie at or near their edges, and where its own levels pointed to a narrower gap. So a place that symmetry doesn't fix is usually taken from those bands, and is only rough.", "The change that spin–orbit coupling makes to the gap is from HSE06 made self-consistent with it.", "In our tests on 16 gaps under 4 eV, HSE06 with the coupling was 0.2 eV narrower than measured on average, and it can be 1 eV narrower in an ionic crystal.", "Coordinates of k are in the reciprocal axes of the conventional cell."], "values": {"band_gap_eV": 2.58, "gap_type": "indirect", "valence_top_at": "near k = (0.12, 0.19, −0.2)", "conduction_bottom_at": "zone-boundary point k = (0.5, 0, 0)", "least_direct_gap_eV": 2.7, "least_direct_gap_at": "zone-boundary point k = (0.5, 0, 0)", "band_gap_with_spin_orbit_eV": 2.16, "least_direct_gap_with_spin_orbit_eV": 2.3}, "structure": {"cell": {"a": 6.587, "b": 6.751, "c": 17.085, "beta": 107.78}, "sites": [["K", "4e", 0.2266, 0.2486, 0.4655], ["Bi", "4e", 0.2627, 0.2012, 0.2184], ["Ge", "4e", 0.2906, 0.7335, 0.8448], ["S", "4e", 0.08, 0.7487, 0.4226], ["S", "4e", 0.0873, 0.6775, 0.7156], ["S", "4e", 0.4788, 0.5108, 0.1303], ["S", "4e", 0.5043, 0.0011, 0.1394]], "relaxed_in": "r²SCAN+rVV10", "starting_structure": "a measured one from the Crystallography Open Database"}, "ground_state": {"method": "r²SCAN+rVV10", "program": "dft", "energy_above_hull_meV_per_atom": 0, "band_gap_eV": 2.11, "band_gap_with_spin_orbit_eV": 1.74, "magnetic_order": "none"}, "run_times": {"this_property": ["HSE06 single point with band energies (28 atoms, 18 k-points, bands at 7 k-points): 60 s on 32 vCPUs (AMD EPYC).", "HSE06 single point with band energies (28 atoms, 9 k-points, bands at 2 k-points): 43 s on 16 vCPUs (AMD EPYC).", "HSE06+SOC single point with band energies (28 atoms, 9 k-points, bands at 2 k-points): 11 min on 8 vCPUs (AMD EPYC).", "Together these used 2.2 vCPU-hours."]}}